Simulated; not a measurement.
{"formula": "Ni2RhZn2", "space_group": "C2/m", "property": "orbital make-up of the electronic states", "method": {"name": "r²SCAN, with Löwdin's projections of the states", "program": "our DFT code", "known_error": "In our tests on 61 crystals, our DFT code and VASP agreed within 0.05 eV on a centre and 1 point on a share nine times in ten, but another choice of orbitals often changes a share by 10 to 60% of itself, and typically moves a centre by 0.1 eV, or by 0.3 for an early metal's d and 0.7 for a metal's p."}, "notes": ["Our DFT code projects the states on free atoms' orbitals, made orthogonal by Löwdin's method, and our own script averages over energy, so counts and shares are approximate.", "A shell's centre is the mean energy of the middle 80% of its filled states, over all its element's atoms, and its marks are the means around their 10% and 90% points. Its count includes its share of the bonds, so a formally empty shell has one too.", "In our tests against measurement (in arXiv:1505.05245 and arXiv:2007.11150), r²SCAN put the d states of Zn and Cd 1.6 to 3.2 eV too high.", "Energies are from the Fermi level, and states are counted down to −12 eV, or −17 for Zn 3d. A shell may have gaps between its marks, so its centre is a mean and needn't be a level. Weight in a distant band can pull a mark far out, and the centre too.", "Densities of states are of both spins, and are converged to about 5%, except beside narrow peaks and in dips. Those at the Fermi level are averaged over about 0.1 eV, so beside a steep edge they take in its tail.", "The rest of the states lies in shells that aren't named, such as most elements' outer s, or in no orbital, as between the atoms. Most metals' empty p shells aren't projected on, so their neighbours' counts and shares take in part of that weight."], "structure": {"cell": {"a": 8.048, "b": 3.699, "c": 5.724, "beta": 134.48}, "sites": [["Ni", "4i", 0.1958, 0, 0.5934], ["Rh", "2a", 0, 0, 0], ["Zn", "4i", 0.4086, 0, 0.2078]], "relaxed_in": "r²SCAN", "starting_structure": "a calculated one from the Alexandria database"}, "values": {"filled_shells": {"Ni 3d": {"electrons_per_atom": 9.0, "centre_eV": -1.66, "lower_mark_eV": -3.4, "upper_mark_eV": -0.5}, "Rh 4d": {"electrons_per_atom": 8.7, "centre_eV": -2.6, "lower_mark_eV": -5.0, "upper_mark_eV": -0.6}, "Zn 3d": {"electrons_per_atom": 10.0, "centre_eV": -7.43, "lower_mark_eV": -7.9, "upper_mark_eV": -6.7}}, "states_at_the_fermi_level_per_eV_per_atom": 0.71, "mean_states_per_eV_per_atom_in_ranges_from_the_fermi_level": {"−1.5 to 0 eV": 1.55, "−0.3 to 0 eV": 0.81, "0 to 0.3 eV": 0.65, "0 to 1.5 eV": 0.45}, "shares_at_the_fermi_level_percent": {"Ni 3d": 56, "Rh 4d": 29, "Zn 3d": 1, "the rest": 15}, "states_at_the_fermi_level_per_eV_per_atom_of_its_element": {"Ni 3d": 0.99, "Rh 4d": 1.01, "Zn 3d": 0.013}}, "ground_state": {"method": "r²SCAN", "program": "our DFT code", "energy_above_hull_meV_per_atom": 117, "magnetic_order": "none"}, "notes_on_the_results": {"notes": ["Within 1.5 eV of the Fermi level the density of states, per eV and atom and averaged over about 0.1 eV, is highest (2.11) at −0.60 eV. It stays above half of that from −2.53 to −0.28 eV, which reaches beyond those 1.5 eV. Within 1.5 eV of the Fermi level it is lowest (0.32) at the upper end of that range."]}, "run_times": {"this_property": ["Our DFT code, r²SCAN single point with density of states (5 atoms, 11×11×11 k-mesh, 21×21×21 k-mesh for the density of states): 23 s on 16 vCPUs (AMD EPYC)."]}}